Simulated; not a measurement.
{"formula": "CrRh4ZnGa2", "space_group": "P4/mmm", "property": "plasma frequency and Fermi velocity", "method": {"name": "r²SCAN", "program": "The DFT code and BoltzTraP2 26.3.1", "known_error": "In our tests on 28 metals, its plasma frequencies missed the measured ones by 13% in the median and were mostly too high, most of all in the magnets Fe and FeSn, at 1.7 and 2.6 times the measured."}, "notes": ["BoltzTraP2 interpolated the bands from 8547 irreducible k-points. The sums over the Fermi surface are at 300 K, without spin–orbit coupling. The plasma frequency is Drude's, unscreened. All electrons are taken to have one mean free path λ, which isn't calculated. Correlations that make electrons heavier are left out.", "These are the figures of the magnetic order that is given, and can change much with that order.", "The remaining notes are on the crystal's structure and ground state.", "r²SCAN can give a metal moments that are too large, or that the real one lacks, and can choose the wrong order."], "structure": {"cell": {"a": 4.234, "c": 6.001}, "sites": [["Cr", "1a", 0, 0, 0], ["Rh", "4i", 0, 0.5, 0.2496], ["Zn", "1d", 0.5, 0.5, 0.5], ["Ga", "1b", 0, 0, 0.5], ["Ga", "1c", 0.5, 0.5, 0]], "relaxed_in": "r²SCAN", "starting_structure": "a calculated one from the Open Quantum Materials Database"}, "values": {"plasma_frequency_eV": 2.18, "rms_fermi_velocity_1e5_m_per_s": 1.83, "resistivity_times_mean_free_path_1e-16_ohm_m2": 24.3, "lowest_plasma_frequency_eV": 2.15, "highest_plasma_frequency_eV": 2.2, "resistivity_times_mean_free_path_along_best_axis_1e-16_ohm_m2": 22.0, "resistivity_times_mean_free_path_along_worst_axis_1e-16_ohm_m2": 25.6}, "ground_state": {"method": "r²SCAN", "program": "dft", "energy_above_hull_meV_per_atom": 0, "magnetic_order": "antiferromagnetic"}, "notes_on_the_results": {"notes": ["The plasma frequency is 2.20 eV in the ab plane and 2.15 along c, with a root mean square of 2.18. On their own k-mesh, these sums have 0.74 states per eV and atom at the Fermi level.", "The resistivity times λ is 25.6 × 10⁻¹⁶ Ω m² in the ab plane and 22.0 along c, with a harmonic mean of 24.3."]}, "run_times": {"this_property": ["r²SCAN single point with band energies, 38 runs (16 atoms, 432 k-points, spin-polarised): from 38 s (bands at 64 k-points) to 99 s (bands at 428 k-points) on 16 vCPUs (AMD EPYC), summing to 51 min.", "BoltzTraP2, band interpolation and Boltzmann transport, 5 runs (16 atoms, 16 bands): from 5 s (64 irreducible k-points) to 57 s (3,048 irreducible k-points) on 4 vCPUs (AMD EPYC), summing to 91 s.", "BoltzTraP2, band interpolation and Boltzmann transport (16 atoms, 16 bands, 8,547 irreducible k-points): 7.4 min on 32 vCPUs (AMD EPYC).", "Together these used 18 vCPU-hours."]}}